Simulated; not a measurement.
{"formula": "TiCu2Zn3", "space_group": "P4/mmm", "property": "a calculation that gave no result", "of": {"calculation": "magnetocrystalline anisotropy", "settings": {"functional": "r2SCAN", "self-consistent": false}}, "method": {"name": "magnetocrystalline anisotropy, for the crystal as relaxed in r²SCAN", "program": "dft"}, "notes": ["The remaining notes are on the crystal's structure and ground state.", "r²SCAN can give a metal moments that are too large, or that the real one lacks, and can choose the wrong order."], "caution": "The crystal's structure or ground state is in some doubt; see the notes after the results.", "structure": {"cell": {"a": 2.839, "c": 9.987}, "sites": [["Ti", "1a", 0, 0, 0], ["Cu", "2g", 0, 0, 0.3451], ["Zn", "1d", 0.5, 0.5, 0.5], ["Zn", "2h", 0.5, 0.5, 0.1913]], "relaxed_in": "r²SCAN", "starting_structure": "a calculated one from the Alexandria database"}, "ground_state": {"method": "r²SCAN", "program": "dft", "energy_above_hull_meV_per_atom": 22, "magnetic_order": "antiferromagnetic", "kind_of_order_is_decided_in_this_method": false}, "notes_on_the_results": {"notes": ["The anisotropy is not settled, since the spins' response to spin–orbit coupling could not be solved.", "The remaining notes are on the crystal's structure and ground state.", "The magnetic order is undecided, since the lowest states are too close to rank with confidence."]}, "run_times": {"this_calculation": ["r²SCAN single point with force-theorem magnetic anisotropy, stopped by an error, 2 runs (12 atoms, 242 k-points, spin-polarised): 43 to 95 s each on 16 vCPUs (AMD EPYC)."]}}